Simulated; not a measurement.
{"formula": "SrLaPdGe2", "space_group": "C2/m", "property": "optical response and colour of a metal", "method": {"name": "r²SCAN", "program": "dft", "known_error": "In our tests on 21 metals, its reflectance near 633 nm missed the measured one by 4 percentage points in the median, but by 19 to 28 in copper, TiN and AuAl₂, and in an earlier test by 38 in VN."}, "notes": ["The spectrum is that of independent particles, without local fields or spin–orbit coupling. The free electrons' damping isn't calculated, but taken as 0.1 eV. The transitions between bands are smeared by 0.1 eV, and their lifetimes, which would smooth peaks and dips, are left out.", "A reflectance is a flat surface's at normal incidence, and the colour is that of its mirror reflection in daylight. They and ε are means over polarisations. The film is free-standing and has that mean ε, and the sunlight is AM1.5G. The sphere is far smaller than the wavelength, and a value for a range is a mean over photon energy. The dip is the lowest clear local minimum from 390 to 750 nm, and its place is only rough.", "r²SCAN misplaces the f levels of La, so the transitions from or to them are unreliable.", "The lowest plasmon is taken as the first energy at which ε₁ rises through zero with an ε₂ under 2, or under 5 if that zero is sharp. The strongest peak of energy loss can lie far higher. Over 8 eV ε₁ often grazes zero, so the plasmon can be many eV wide, and another zero could have counted. Its energy hasn't been tested against measurement."], "caution": "The crystal's structure or ground state is in some doubt; see the notes after the results.", "structure": {"cell": {"a": 11.154, "b": 4.499, "c": 11.496, "beta": 120.18}, "sites": [["Sr", "4i", 0.1985, 0, 0.1035], ["La", "4i", 0.0543, 0, 0.3479], ["Pd", "4i", 0.2475, 0, 0.675], ["Ge", "4i", 0.3728, 0, 0.426], ["Ge", "4i", 0.501, 0, 0.1158]], "relaxed_in": "r²SCAN", "starting_structure": "a calculated one from the Open Quantum Materials Database"}, "values": {"unscreened_plasma_energy_of_free_electrons_eV": 2.43, "least_unscreened_plasma_energy_over_polarisations_eV": 1.82, "polarisation_of_plasmon_and_onset": "in the direction in which the crystal conducts best", "lowest_plasmon_eV": 12.8, "interband_onset_eV": null, "reflectance_percent": {"450 nm": 40, "550 nm": 42, "633 nm": 45, "650 nm": 45}, "permittivity_at_633_nm": {"ε1": 3.1, "ε2": 15}, "dip_in_reflectance": {"wavelength_nm": 400, "reflectance_percent": 36}, "interband_ε2": {"0.5 eV": 22, "0.75 eV": 16, "1 eV": 18, "1.25 eV": 19, "1.5 eV": 19, "2 eV": 14, "3 eV": 9.5, "5 eV": 7.4}, "colour_CIELAB": {"L*": 71, "a*": 1, "b*": 2, "C*": 2}, "sunlight_absorbed_by_an_opaque_piece_percent": 54, "daylight_through_a_10_nm_film_percent": 34, "width_of_hyperbolic_range_eV": 0.0, "absorption_of_a_small_sphere_in_water_um2_per_um3": {"400 to 700 nm": 17, "700 to 1350 nm": 6.1}, "mean_interband_ε2_from_800_to_2500_nm": 18}, "ground_state": {"method": "r²SCAN", "program": "dft", "energy_above_hull_meV_per_atom": 20, "magnetic_order": "none"}, "notes_on_the_results": {"notes": ["The free electrons' plasma energy is 2.43 eV (3.0 along b, 2.3 perpendicular to the bc plane and 1.8 along c). The plasmon is given for light polarised in the direction in which the crystal conducts best. That polarisation's ε₁ first rises through zero at 0.86 eV, but with an ε₂ of 15 that is too damped to count as a plasmon. The lowest zero that is sharp, or has little loss, is the plasmon at 12.80 eV.", "Up to 8 eV, the mean ε₂ of the transitions between bands has a local peak of 20 at 1.4 eV. For light polarised in the direction in which the crystal conducts best, the ε₂ of the transitions between bands is already over 1 at 0.3 eV, the lowest energy that is looked at, so no onset is given. A clear window, in which it stays under 1 just above the plasmon, is looked for only where the plasmon lies under 5 eV.", "At 633 nm, by axis, ε is 2.0 + 18i at 48° from c, 3.4 + 11i along b and 3.9 + 15i at 18° from a. Depending on the polarisation, the reflectance runs from 39 to 50%, a contrast of 12 points by the unrounded values.", "The absorption of a small sphere of it in water has no strong, clear peak between 0.5 and 5 eV, but rises to 63 μm² per μm³ by 5 eV. The sphere's plasmon needs ε₁ near −3.5 and a small ε₂.", "From 3.98 eV to 4.52 eV, ε₁ is negative for one polarisation and positive for another, and that is the widest of several such stretches. But to count as hyperbolic it has to be larger in size than ε₂ in both, and no such range is 0.05 eV wide. Within that stretch it comes nearest at 4.41 eV, where ε is −0.46 + 9.4i nearly perpendicular to the ab plane and 0.41 + 8.6i along b.", "The remaining notes are on the crystal's structure and ground state.", "The crystal's relaxation moved far from the starting structure."]}, "run_times": {"this_property": ["r²SCAN single point with independent-particle optics (10 atoms, 288 k-points, 144-point k-mesh for the optics, 182 bands, k·p interpolation between the k-points): 51 s on 16 vCPUs (AMD EPYC)."]}}